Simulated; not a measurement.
{"formula": "LaSbS3", "space_group": "P2_1/c", "property": "effective masses", "method": {"name": "r²SCAN+rVV10 without spin–orbit coupling or phonons, as the bare bands' conductivity masses, averaged over each edge's carriers at 300 K", "program": "The DFT code and BoltzTraP2 26.3.1", "known_error": "In our tests against HSE06 with spin–orbit coupling, r²SCAN's mean masses were 8% off for the electrons of 12 semiconductors and 13% off for the holes of nine, which were mostly too light."}, "notes": ["The layers lie in the bc plane.", "A carrier's mass is the harmonic mean over directions.", "The distance to the next band is the least at one k-point, among the states within 0.1 eV of the edge.", "Coordinates of k are in the reciprocal axes of the conventional cell.", "The remaining notes are on the crystal's structure and ground state.", "The gap in r²SCAN+rVV10 is typically 20 to 30% too narrow, by our tests."], "caution": "The crystal's structure or ground state is in some doubt; see the notes after the results.", "structure": {"cell": {"a": 7.323, "b": 7.529, "c": 10.049, "beta": 111.98}, "sites": [["La", "4e", 0.0399, 0.2451, 0.1615], ["Sb", "4e", 0.4113, 0.6477, 0.6923], ["S", "4e", 0.1548, 0.6217, 0.1378], ["S", "4e", 0.2388, 0.052, 0.9913], ["S", "4e", 0.285, 0.5125, 0.858]], "relaxed_in": "r²SCAN+rVV10", "starting_structure": "a calculated one from the Alexandria database"}, "values": {"electron_mass_mₑ": 1.2, "electron_masses_by_direction_mₑ": {"along b": 0.81, "at 18° from the normal to the bc plane": 1.1, "at 18° from c": 3.1}, "electron_mass_within_layers_mₑ": 1.2, "electron_density_of_states_mass_mₑ": 3.8, "effective_density_of_conduction_states_at_300_K_per_cm3": 1.8e+20, "conduction_bottom_at": "near k = (0.42, 0.38, 0.08)", "distance_to_the_next_conduction_band_eV": 0.0, "hole_mass_mₑ": 0.72, "hole_masses_by_direction_mₑ": {"at 17° from a": 0.45, "along b": 0.71, "at 17° from the normal to the ab plane": 1.8}, "hole_mass_within_layers_mₑ": 0.77, "hole_density_of_states_mass_mₑ": 0.78, "effective_density_of_valence_states_at_300_K_per_cm3": 1.7e+19, "valence_top_at": "zone-boundary point k = (0.5, 0, 0)", "distance_to_the_next_valence_band_eV": 0.43}, "ground_state": {"method": "r²SCAN+rVV10", "program": "dft", "energy_above_hull_meV_per_atom": 36, "magnetic_order": "none"}, "notes_on_the_results": {"notes": ["The remaining notes are on the crystal's structure and ground state.", "The crystal's relaxation moved far from the starting structure."]}, "run_times": {"this_property": ["r²SCAN+rVV10 single point with band energies, 6 runs (20 atoms, 24 k-points): from 14 s (bands at 35 k-points) to 48 s (bands at 320 k-points) on 16 vCPUs (AMD EPYC), summing to 3.5 min.", "r²SCAN+rVV10 single point with band energies (20 atoms, 24 k-points, bands at 1 k-point): 20 s on 4 vCPUs (AMD EPYC).", "BoltzTraP2, band interpolation and Boltzmann transport (20 atoms, 6 bands, 750 irreducible k-points): 21 s on 4 vCPUs (AMD EPYC).", "Together these used 60 vCPU-minutes."]}}